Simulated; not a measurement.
{"formula": "FeNi2Cu", "space_group": "R-3m", "property": "relaxed structure and formation energy", "method": {"name": "r²SCAN", "program": "dft", "known_error": "On magnetic metals in our tests, it missed measured formation enthalpies by 0.08 eV per atom and volumes by 2% on average. Its competing phases and elements may have used any of our builds. Put on one zero, their energies agreed within 0.13 meV per atom in nine of ten, but about one magnetic run in fifty ended in another state."}, "notes": ["A learned potential took the relaxation's first steps, and DFT finished it. No distortion of lower symmetry was looked for, except any that an order of spins or orbitals brings, so the crystal may be unstable against one.", "The hull is built from a list of measured and predicted phases of these elements, in the same method. Most of those were relaxed by a learned potential and then loosely by DFT, which in a few left the potential's cell as it was.", "In our tests the cohesive energies of 22 transition metals missed by 0.4 eV per atom on average, and a compound carries its elements' errors in proportion.", "The states at the Fermi level are averaged over about 0.1 eV.", "The formation energy is relative to ferromagnetic bcc Fe, ferromagnetic fcc Ni and fcc Cu.", "Our list of phases has no other structure of this formula, so none was compared.", "r²SCAN puts the magnetic metals Cr, Fe and Co too low in energy beside many of their compounds, so one that has been made can seem unstable, most of all where that element is among its competing phases. In our tests, the formation energies of CoSb, Co₂P, Zr₂Co, HfCo₂, FeGe, FeSi and Cr₃Si lay about 0.1 to 0.2 eV per atom above measured ones, but those of Pt's alloys with Cr or Fe (CrPt₃, FePt, FePt₃ and Fe₃Pt) lay about as far below.", "r²SCAN can give a metal moments that are too large, or that the real one lacks, and can choose the wrong order."], "caution": "Some of these results are doubtful; see the notes after them.", "values": {"formation_energy_eV_per_atom": 0.0, "energy_above_hull_meV_per_atom": 92, "cohesive_energy_eV_per_atom": 4.47, "band_gap_eV": 0.0, "states_at_fermi_level_per_eV_per_atom": 0.66, "unenhanced_sommerfeld_coefficient_mJ_per_K2_per_mol_of_atoms": 1.56, "density_g_per_cm3": 8.87, "volume_Å3_per_atom": 11.08, "magnetic_order": "antiferromagnetic", "kind_of_order_is_decided_in_this_method": false, "net_moment_μB_per_formula_unit": 0.0, "dimensions_of_bonding": 3, "is_polar": false, "nearest_neighbours_Å": {"Fe–Ni": 2.48, "Cu–Cu": 2.5}, "neighbours": {"Fe": "6 Ni at 2.48 Å and 6 Fe at 2.50 Å [cuboctahedron]", "Ni": "3 Fe at 2.48 Å, 6 Ni at 2.50 Å and 3 Cu at 2.52 Å [cuboctahedron]", "Cu": "6 Cu at 2.50 Å and 6 Ni at 2.52 Å [cuboctahedron]"}, "lowest_mixture_of_other_formulas": [{"formula": "FeNi3", "space_group": "Pm-3m", "share_of_atoms": 0.5, "formation_energy_eV_per_atom": -0.13, "structure_is_from": "the Materials Project"}, {"formula": "FeNi", "space_group": "P4/mmm", "share_of_atoms": 0.25, "formation_energy_eV_per_atom": -0.105, "structure_is_from": "the Materials Project"}, {"formula": "Cu", "share_of_atoms": 0.25}], "energy_above_that_mixture_meV_per_atom": 92}, "structure": {"cell": {"a": 2.501, "c": 24.53}, "sites": [["Fe", "3a", 0, 0, 0], ["Ni", "6c", 0, 0, 0.251], ["Cu", "3b", 0, 0, 0.5]], "relaxed_in": "r²SCAN", "before_relaxation": {"source": "a calculated one from the Alexandria database", "space_group": "R-3m", "cell": {"a": 2.518, "c": 24.74}, "sites": [["Fe", "3a", 0, 0, 0], ["Ni", "6c", 0, 0, 0.2514], ["Cu", "3b", 0, 0, 0.5]]}}, "notes_on_the_results": {"notes": ["The magnetic order is undecided, since the lowest states are too close to rank with confidence."]}, "run_times": {"relaxation_and_ground_state": ["The learned potential PET-OMat, first guess at the structure, which DFT may not use (4 atoms): 13 s on 4 vCPUs (Intel Xeon).", "r²SCAN single point, 6 runs: from 7 s (4 atoms, 256 k-points, spin-polarised) to 24 s (4 atoms, 1,024 k-points, spin-polarised, light settings) on 4 vCPUs (Intel Xeon), summing to 97 s.", "r²SCAN single point, 7 runs (spin-polarised): from 12 s (8 atoms, 512 k-points, light settings) to 61 s (16 atoms, 400 k-points, light settings) on 16 vCPUs (Intel Xeon), summing to 4.5 min.", "r²SCAN relaxation (4 atoms, 1,024 k-points, spin-polarised, 5 steps): 42 s on 4 vCPUs (Intel Xeon).", "r²SCAN relaxation, 3 runs (spin-polarised): from 31 s (4 atoms, 5,488 k-points, 5 steps) to 45 s (4 atoms, 5,400 k-points, 5 steps) on 16 vCPUs (Intel Xeon), summing to 1.9 min.", "r²SCAN single point with band energies (8 atoms, 2,700 k-points, bands at 266 k-points, spin-polarised): 37 s on 16 vCPUs (Intel Xeon).", "Together these used 2.0 vCPU-hours."]}}